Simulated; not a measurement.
{"material": "amorphous La₅₁Si₄₁Mg₈ oxide", "family": "silicate, aluminate and oxynitride glasses", "design": {"Al": 0, "Mg": 8, "Sr": 0, "La": 51, "Y": 0, "Sc": 0, "Ta": 0, "Ti": 0, "nitrogen": 0}, "nominal_atomic_percent": {"La": 19.14, "Si": 15.38, "Mg": 3.0, "O": 62.48}, "method": "A learned potential (a NEP fitted to r²SCAN) cooled 16 melts of about 397 atoms from 3642 K at 7 K/ps in LAMMPS. Anions were kept from pairing in the melts, and any percentage of N in the name is of the anions. The densities and neighbours are the potential's, at 300 K, over the 16 that stayed amorphous. The mean coordination counts the anions around a cation, which lie within 3.2 Å of La, 2.7 Å of Mg and 2.1 Å of Si. The neighbours are counted in the same way. The rest are means over small cells, which the potential quenched faster. r²SCAN in the DFT code relaxed the atoms without spin, in a cell whose volume the potential had set, and HSE06 was run on the result. A gap lies between a cell's highest filled and lowest empty levels at Γ, so tail and defect states count. The formation energy is from the elements' crystals and O₂ and N₂ molecules, with no correction. The quench is many orders of magnitude faster than any real melt's, and the glass has no hydrogen or pores, so a deposited film may be denser or lighter. This composition may crystallise or unmix when it is really melted.", "check_against_measurements": {"summary": "This method's density was compared with 56 measurements on bulk silicate, aluminate and oxynitride glasses, of which 23 were new after the potential's last refit. It was 4% low on average and 11% low at worst, in the only glass with Ta, and a change between two glasses was off by 3.7% (root mean square). Only one glass had Ti, and every one with nitrogen also had Mg, Sr, Sc, Y or La. The number density is the same quantity over the known mean mass, so it has the same errors. No deposited film was compared, and nor was any gap, formation energy or coordination number.", "properties": {"density": {"bar": "met", "least_change_taken_as_resolved": "8%"}, "number density": {"bar": "met", "least_change_taken_as_resolved": "8%"}}}, "density_g_per_cm3": {"mean": 4.724, "standard_error": 0.012}, "atoms_per_nm3": {"mean": 68.364, "standard_error": 0.182}, "mean_coordination": {"mean": 5.782, "standard_error": 0.02}, "formation_energy_ev_per_atom": {"mean": -3.375, "standard_error": 0.007}, "r2scan_gap_ev": {"mean": 4.502, "standard_error": 0.056}, "hse06_gap_ev": {"mean": 5.648, "standard_error": 0.065}, "each_glass_density_g_per_cm3": [4.715, 4.812, 4.714, 4.651, 4.799, 4.769, 4.685, 4.72, 4.716, 4.713, 4.671, 4.682, 4.792, 4.709, 4.748, 4.69], "neighbours": {"La": {"O": {"number": 7.37, "distance_angstrom": 2.573}}, "Mg": {"O": {"number": 4.786, "distance_angstrom": 2.071}}, "Si": {"O": {"number": 4.002, "distance_angstrom": 1.638}}}, "small_cells": {"asked": 6, "relaxed": 6, "with_hse06": 6, "whose_relaxation_ended_early": 0, "with_crystalline_order": 0}, "run_times": ["a learned potential's quench at 7 K/ps in LAMMPS, 4 melts to a run, 4 runs (397 to 400 atoms): 2,312 to 2,720 s each on 4 vCPUs (Intel Xeon).", "a learned potential's quench of 6 small cells in LAMMPS (80 atoms): 213 s on 4 vCPUs (AMD EPYC).", "r²SCAN relaxation, 6 runs (77 to 83 atoms): 27 to 116 s each on 16 vCPUs (AMD EPYC).", "r²SCAN single point, 6 runs (77 to 83 atoms): 6 to 17 s each on 16 vCPUs (AMD EPYC).", "HSE06 single point, 6 runs (77 to 83 atoms): 14 to 26 s each on 16 vCPUs (AMD EPYC)."]}